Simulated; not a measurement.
{"material": "amorphous SiO₂/largely crystalline HfO₂ with an oxide layer of 75% Ti and 25% Nb", "family": "dipole layers between amorphous silica and largely crystalline hafnia", "design": {"dopant": "Ti", "codopant": "Nb", "share": 25}, "added_cations_1e14_per_cm2": {"Nb": 1.81, "Ti": 5.44}, "method": "Learned potentials made this structure. NEP89 quenched the two films, and PET-MAD relaxed them, and then, with every mass set to 25 u, melted the middle of the stack at 5000 K, held it at 3200 K for 4.5 ps, cooled it to 1400 K in 9 ps and then to 100 K, and relaxed it. r²SCAN at 500 eV (PAW, Γ point, dipole correction) then relaxed it for up to 12 steps, towards 0.12 eV/Å. Atoms tagged 0 stayed where the potentials put them, and those tagged 2 moved as one body. The undoped stacks' and crystalline oxides' values were calculated beforehand in the DFT code, with the same PAW files. A threshold shift is the vacuum step of a blank, which is the same stack with a layer of HfO₂, less this stack's.", "check_against_measurements": "This method missed its check: for six elements, differences between mean shifts were 0.32 V off, where 0.25 was allowed and predicting no change gives 0.44. That supports a large change's direction, and not its size. The other quantities are unchecked. No measured shift was compared for Nb. Measured with Ti alone, in other stacks: about +0.25 V for 1 nm of its oxide (Maeng et al., Applied Physics Letters 96, 082905, 2010).", "limits": "There is no silicon channel, gate metal or fixed charge, and the layer was put at the interface by hand. The potentials have no explicit long-range electrostatics. PET-MAD's energies favour large dipoles more than r²SCAN's do, so it probably exaggerates differences between layers. The slab's free faces can set its gap. The melt's height is fixed by an assumed volume for each oxide, which the added thickness mostly repeats.", "note": "This is one small glass. Its step scatters from glass to glass by 0.6 to 1.2 V, depending on the layer, so only the mean of many is a prediction. A state's shares are as the DFT code divides it among the atoms, and another division would give other shares.", "zero_of_the_shifts": "The blank only adds HfO₂ to HfO₂, which should shift nothing, yet its vacuum step lies 0.26 ± 0.05 V from that of the stack with no layer, for an unknown cause. So the zero of these shifts is unsure by about that much, and those from the blank were mostly more negative than the measured ones. This layer's mean shift is negative from the blank and positive from the stack with no layer, so the calculation doesn't show which way it moves a threshold.", "threshold_shift_of_all_cells_V": {"mean": -0.107, "standard_error": 0.066, "cells": 125, "mean_from_the_stack_with_no_layer": 0.155}, "r2SCAN": {"vacuum_step_hafnia_less_silica_eV": -0.958, "slab_gap_eV": 2.918, "highest_filled_state_shares": {"O": 0.95, "Si": 0.0, "Hf": 0.05, "Ti": 0.0, "Nb": 0.0}, "lowest_empty_state_shares": {"O": 0.21, "Si": 0.0, "Hf": 0.02, "Ti": 0.75, "Nb": 0.02}, "threshold_shift_V": -0.722, "largest_force_left_eV_per_angstrom": 0.112, "dopants": {"Nb": {"effective_coordination_number": 4.31, "oxygen_bond_angstrom": 1.894, "share_of_its_oxygens_on_Si": 0.22, "share_of_its_oxygens_on_Hf": 0.56}, "Ti": {"effective_coordination_number": 4.13, "oxygen_bond_angstrom": 1.847, "share_of_its_oxygens_on_Si": 0.26, "share_of_its_oxygens_on_Hf": 0.57}}, "Si_O_Si_bridges": 42, "oxygens_on_one_Si": 12, "O_O_bonds": 0}, "structure_from_the_learned_potentials": {"cell_angstrom": [10.5, 10.5, 29.0], "elements": "O O Si O O Si O Si Si O O O Si O O O O O O O O O O Si O O O O O Si Si O Si Si O O O O Si O O O O Si Si O Si Si Si O O Si Si O Si O O O Si O O O Si O Si O O Si O O O Si O O Hf O O O Hf O Hf O O O O O O Hf O O Hf O O O O O Hf O Hf O Hf O Hf O Hf Hf O Hf Hf Hf O Hf O O Hf O O Hf O Hf O Hf O O O O O O O O Hf Hf O Hf O O O O Hf O Hf O O O O O Ti O O O O O Ti Ti O Ti O O O O Nb O Ti Nb O O O Ti O", "tags": "1011100100000111101111000110011001011110001000101000001011010010000110101212212112111221121111211222112222122221212121221122122111121112222112121111111111111111111111111", "positions_angstrom": [[6.91, 7.409, 11.307], [4.267, 9.809, 8.708], [2.356, 0.241, 12.088], [10.42, 2.593, 12.734], [2.336, 1.683, 12.89], [1.011, 0.326, 6.661], [6.202, 9.382, 6.788], [7.788, 0.337, 12.061], [4.406, 6.244, 7.13], [1.91, 1.123, 5.56], [3.037, 5.492, 7.521], [6.726, 3.792, 5.1], [10.164, 8.204, 6.548], [1.117, 6.438, 9.807], [7.689, 1.832, 11.444], [0.997, 9.952, 12.544], [9.037, 4.004, 10.894], [7.624, 4.59, 7.518], [2.774, 8.438, 10.148], [8.898, 0.199, 13.25], [4.966, 0.06, 14.965], [2.414, 0.458, 10.456], [8.337, 10.475, 7.778], [10.288, 6.881, 9.09], [7.386, 8.302, 8.827], [1.951, 3.976, 9.292], [8.095, 9.707, 10.951], [5.408, 3.419, 7.382], [9.9, 5.67, 8.084], [3.106, 7.38, 11.354], [6.035, 6.988, 12.572], [10.489, 1.35, 7.367], [3.357, 1.663, 6.086], [1.844, 5.137, 10.404], [8.288, 2.269, 6.447], [0.996, 4.638, 11.68], [1.466, 3.411, 14.907], [5.233, 2.474, 13.631], [7.922, 8.202, 10.35], [9.252, 4.658, 5.596], [2.946, 2.609, 7.367], [0.332, 9.541, 5.935], [3.249, 5.823, 10.842], [2.288, 4.052, 7.696], [7.985, 3.82, 6.128], [8.599, 2.178, 9.082], [7.959, 2.954, 10.316], [4.647, 9.438, 7.167], [2.752, 9.866, 9.29], [0.233, 6.815, 5.913], [1.908, 10.267, 7.885], [6.268, 4.406, 8.371], [8.918, 1.454, 7.685], [4.84, 5.424, 5.764], [5.894, 1.066, 14.107], [10.433, 8.205, 8.163], [6.715, 8.158, 18.028], [6.62, 3.762, 9.817], [7.622, 9.087, 7.442], [9.256, 7.289, 10.271], [4.16, 0.255, 6.314], [5.475, 5.844, 8.338], [10.052, 4.059, 12.144], [4.175, 7.852, 6.92], [10.364, 5.351, 6.552], [8.543, 8.26, 6.389], [1.026, 4.237, 6.695], [1.11, 2.231, 13.758], [0.437, 1.286, 14.9], [4.233, 2.712, 5.17], [4.501, 7.537, 12.252], [5.255, 3.833, 5.785], [1.204, 6.242, 15.226], [6.64, 0.864, 23.839], [6.843, 2.373, 19.747], [6.644, 4.364, 23.849], [1.389, 0.862, 23.84], [5.57, 6.015, 18.299], [2.685, 9.605, 23.471], [8.141, 8.335, 20.008], [7.004, 6.638, 19.672], [9.411, 2.612, 22.08], [5.468, 0.911, 20.219], [0.651, 2.809, 18.019], [3.438, 2.763, 18.455], [9.082, 7.864, 23.892], [6.689, 6.111, 21.888], [4.088, 4.676, 18.842], [5.645, 4.085, 20.111], [6.685, 9.614, 21.882], [1.361, 6.18, 19.766], [0.159, 0.946, 20.274], [0.142, 9.724, 17.899], [5.953, 2.016, 17.856], [6.69, 2.621, 21.886], [3.287, 4.935, 16.959], [4.256, 8.894, 14.199], [1.437, 6.108, 21.888], [2.687, 2.608, 23.473], [6.641, 7.865, 23.841], [6.546, 9.638, 19.696], [8.507, 5.657, 19.002], [7.937, 9.611, 23.466], [4.157, 9.607, 22.08], [0.023, 0.862, 22.366], [7.938, 2.61, 23.47], [0.009, 9.329, 15.34], [7.938, 6.111, 23.473], [2.686, 6.106, 23.475], [0.022, 7.861, 22.367], [3.831, 7.858, 23.898], [7.39, 2.75, 16.626], [3.835, 4.356, 23.9], [8.034, 0.486, 19.549], [5.272, 7.858, 22.37], [0.294, 7.879, 20.223], [4.16, 6.109, 22.087], [9.749, 5.998, 14.85], [1.389, 7.858, 23.843], [0.026, 4.362, 22.37], [0.054, 4.283, 20.2], [9.821, 9.693, 19.661], [9.082, 0.859, 23.891], [9.409, 9.612, 22.074], [2.512, 8.346, 17.612], [3.83, 0.853, 23.893], [1.44, 2.618, 21.886], [2.745, 0.726, 19.725], [8.191, 6.465, 15.915], [3.858, 5.031, 14.227], [4.428, 7.792, 18.106], [5.276, 4.361, 22.374], [2.522, 4.351, 20.091], [1.645, 2.495, 19.805], [0.495, 5.683, 18.039], [4.162, 2.611, 22.086], [1.436, 9.609, 21.884], [9.085, 4.359, 23.894], [5.271, 0.859, 22.368], [5.392, 7.932, 20.234], [6.845, 7.821, 16.039], [1.393, 4.361, 23.848], [9.886, 7.547, 13.628], [9.41, 6.111, 22.084], [8.195, 3.16, 18.483], [3.235, 6.556, 19.243], [2.497, 5.002, 15.412], [9.134, 1.446, 16.55], [7.795, 9.5, 15.734], [6.207, 5.413, 12.856], [1.995, 7.449, 12.518], [2.669, 0.497, 16.963], [9.738, 4.481, 18.521], [5.468, 4.235, 14.065], [7.202, 1.486, 15.002], [0.107, 2.618, 16.337], [9.47, 4.017, 16.277], [6.217, 7.856, 13.948], [6.37, 0.163, 12.822], [9.361, 4.821, 13.36], [9.139, 0.073, 15.114], [3.629, 9.936, 12.608], [1.567, 9.482, 16.713], [3.886, 0.922, 18.334], [6.374, 4.137, 15.616], [2.388, 8.864, 14.913], [4.92, 9.788, 18.323], [0.944, 8.462, 13.631], [4.782, 7.82, 16.076]]}, "structure_after_r2SCAN": {"cell_angstrom": [10.5, 10.5, 29.0], "elements": "O O Si O O Si O Si Si O O O Si O O O O O O O O O O Si O O O O O Si Si O Si Si O O O O Si O O O O Si Si O Si Si Si O O Si Si O Si O O O Si O O O Si O Si O O Si O O O Si O O Hf O O O Hf O Hf O O O O O O Hf O O Hf O O O O O Hf O Hf O Hf O Hf O Hf Hf O Hf Hf Hf O Hf O O Hf O O Hf O Hf O Hf O O O O O O O O Hf Hf O Hf O O O O Hf O Hf O O O O O Ti O O O O O Ti Ti O Ti O O O O Nb O Ti Nb O O O Ti O", "tags": "1011100100000111101111000110011001011110001000101000001011010010000110101212212112111221121111211222112222122221212121221122122111121112222112121111111111111111111111111", "positions_angstrom": [[6.908, 7.502, 11.289], [4.267, 9.809, 8.708], [2.232, 0.321, 11.983], [10.258, 2.649, 12.718], [2.183, 1.743, 12.815], [1.011, 0.326, 6.661], [6.202, 9.382, 6.788], [7.744, 0.382, 12.004], [4.406, 6.244, 7.13], [1.91, 1.123, 5.56], [3.037, 5.492, 7.521], [6.726, 3.792, 5.1], [10.164, 8.204, 6.548], [1.109, 6.424, 9.805], [7.69, 1.896, 11.438], [0.871, 10.01, 12.392], [9.028, 4.066, 10.801], [7.624, 4.59, 7.518], [2.688, 8.464, 10.087], [8.801, 0.244, 13.234], [4.811, 0.178, 14.786], [2.341, 0.529, 10.36], [8.337, 10.475, 7.778], [10.288, 6.881, 9.09], [7.386, 8.302, 8.827], [1.958, 3.971, 9.292], [8.118, 9.774, 10.894], [5.408, 3.419, 7.382], [9.9, 5.67, 8.084], [3.032, 7.422, 11.299], [5.953, 7.094, 12.491], [10.489, 1.35, 7.367], [3.357, 1.663, 6.086], [1.834, 5.126, 10.409], [8.288, 2.269, 6.447], [0.975, 4.628, 11.679], [1.296, 3.519, 14.79], [5.084, 2.538, 13.377], [7.945, 8.251, 10.341], [9.252, 4.658, 5.596], [2.946, 2.609, 7.367], [0.332, 9.541, 5.935], [3.219, 5.849, 10.844], [2.288, 4.052, 7.696], [7.985, 3.82, 6.128], [8.599, 2.178, 9.082], [7.954, 2.984, 10.29], [4.647, 9.438, 7.167], [2.74, 9.895, 9.268], [0.233, 6.815, 5.913], [1.908, 10.267, 7.885], [6.268, 4.406, 8.371], [8.918, 1.454, 7.685], [4.84, 5.424, 5.764], [5.754, 1.154, 13.912], [10.433, 8.205, 8.163], [6.47, 8.442, 17.872], [6.597, 3.762, 9.811], [7.622, 9.087, 7.442], [9.268, 7.32, 10.269], [4.16, 0.255, 6.314], [5.475, 5.844, 8.338], [9.984, 4.122, 12.093], [4.175, 7.852, 6.92], [10.364, 5.351, 6.552], [8.543, 8.26, 6.389], [1.026, 4.237, 6.695], [0.973, 2.277, 13.709], [0.337, 1.335, 14.877], [4.233, 2.712, 5.17], [4.45, 7.662, 12.119], [5.255, 3.833, 5.785], [1.019, 6.434, 14.998], [6.358, 1.187, 23.613], [6.592, 2.681, 19.536], [6.361, 4.686, 23.623], [1.107, 1.185, 23.613], [5.311, 6.322, 18.08], [2.402, 9.927, 23.244], [7.888, 8.637, 19.814], [6.742, 6.942, 19.486], [9.128, 2.935, 21.854], [5.207, 1.233, 19.99], [0.385, 3.103, 17.857], [3.186, 3.067, 18.224], [8.799, 8.187, 23.665], [6.406, 6.433, 21.661], [3.823, 4.97, 18.632], [5.381, 4.394, 19.886], [6.403, 9.937, 21.656], [1.075, 6.478, 19.536], [-0.101, 1.261, 20.043], [-0.13, 10.104, 17.644], [5.708, 2.284, 17.644], [6.407, 2.943, 21.659], [3.057, 5.206, 16.725], [4.085, 9.004, 14.066], [1.155, 6.431, 21.661], [2.405, 2.931, 23.247], [6.359, 8.188, 23.614], [6.298, 9.94, 19.48], [8.216, 5.903, 18.859], [7.654, 9.933, 23.239], [3.875, 9.929, 21.854], [-0.259, 1.185, 22.139], [7.655, 2.933, 23.243], [-0.182, 9.351, 15.205], [7.655, 6.434, 23.246], [2.403, 6.429, 23.248], [-0.26, 8.184, 22.14], [3.548, 8.181, 23.671], [7.172, 2.927, 16.409], [3.553, 4.679, 23.673], [7.773, 0.797, 19.324], [4.989, 8.181, 22.143], [0.04, 8.201, 19.975], [3.877, 6.431, 21.86], [9.557, 6.178, 14.712], [1.106, 8.181, 23.616], [-0.256, 4.684, 22.144], [-0.215, 4.621, 19.978], [9.575, 10.004, 19.425], [8.799, 1.181, 23.664], [9.126, 9.935, 21.848], [2.228, 8.65, 17.463], [3.547, 1.176, 23.666], [1.157, 2.941, 21.66], [2.52, 1.051, 19.551], [8.014, 6.626, 15.816], [3.647, 5.119, 13.986], [4.152, 8.094, 17.939], [4.994, 4.683, 22.147], [2.252, 4.65, 19.867], [1.407, 2.78, 19.608], [0.189, 5.996, 17.8], [3.879, 2.934, 21.86], [1.153, 9.932, 21.657], [8.802, 4.682, 23.667], [4.988, 1.181, 22.141], [5.113, 8.244, 20.022], [6.622, 7.93, 15.941], [1.11, 4.684, 23.622], [9.704, 7.675, 13.419], [9.127, 6.434, 21.857], [7.946, 3.434, 18.245], [2.959, 6.83, 19.026], [2.294, 5.166, 15.177], [8.919, 1.646, 16.4], [7.608, 9.604, 15.66], [6.076, 5.506, 12.714], [1.961, 7.524, 12.494], [2.472, 0.793, 16.772], [9.461, 4.773, 18.304], [5.256, 4.307, 13.832], [7.032, 1.609, 14.83], [-0.109, 2.804, 16.189], [9.266, 4.206, 16.047], [6.092, 7.944, 13.872], [6.282, 0.207, 12.677], [9.267, 4.944, 13.247], [8.979, 0.156, 15.092], [3.53, 10.04, 12.456], [1.359, 9.79, 16.507], [3.676, 1.236, 18.155], [6.13, 4.284, 15.389], [2.213, 9.114, 14.772], [4.67, 10.083, 18.113], [0.787, 8.546, 13.512], [4.54, 8.011, 15.925]]}, "run_times": ["melt and quench of 2 cells with the learned potential PET-MAD, 64 runs (169 atoms): 2,472 to 5,498 s each on 4 vCPUs (AMD EPYC, Intel Xeon).", "r²SCAN relaxation, 127 runs (169 atoms): 113 to 826 s each on 16 vCPUs (AMD EPYC, Intel Xeon).", "HSE06 single point, 4 runs (169 atoms): 507 to 950 s each on 16 vCPUs (AMD EPYC, Intel Xeon)."]}